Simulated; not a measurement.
{"series": "Ti adatoms on TiN(111), with different endings", "what_changes": "the surface's ending", "about": "These values are gathered from the members' own records, and the series may have further members that aren't given here. A pair of members is compared in the methods that have both. The methods disagree on it if two put it in opposite orders, each by more than any stated margin, and it's otherwise too close to tell if one is within that margin. Signs are counted likewise. A percentage is null where the mean size is within the margin. Agreement between methods doesn't show that they're right.", "quantities": [{"quantity": "adsorption energy, in eV", "methods_and_checks": ["Plane-wave PAW in the DFT code. Sites and paths were searched on a learned potential that was corrected to each member's first method, and were converged in every semilocal one, while any hybrid's values are single points. An adsorption energy is from the clean slab and the free atom, and is negative where the atom binds. Against 26 measured adsorption energies of metal atoms, nearly all on metals, r²SCAN+rVV10's median error is 26% (0.53 eV; always guessing the measured median gives 15%), and it binds too strongly in 21. That misses our mark of 10%."], "members": [{"member": "TiN(111), with a full layer of F in the places of the next N", "note": "Its own record lists a doubt, and the adatom is only metastable on the surface. A rearranged structure has an adsorption energy of -2.52 eV in r²SCAN+rVV10.", "r²SCAN+rVV10": -2.191, "rev-vdW-DF2": -2.745, "RPBE": -3.08}, {"member": "TiN(111), with a full layer of NH in the places of the next N", "note": "Its own record lists a doubt. Its lowest site has opened a bond of the surface's caps.", "r²SCAN+rVV10": -5.839, "rev-vdW-DF2": -6.448, "RPBE": -5.716}, {"member": "TiN(111), with a full layer of O in the places of the next N", "r²SCAN+rVV10": -5.251, "rev-vdW-DF2": -5.959, "RPBE": -5.132}, {"member": "bare TiN(111), ending in Ti", "note": "Its own record lists a doubt.", "rev-vdW-DF2": -4.652, "r²SCAN+rVV10": -4.416, "RPBE": -4.193}], "agreement": {"margin": 0.02, "all methods": {"on_each_member's_sign": {"agree": 4, "disagree": 0}, "on_each_pair's_order": {"agree": 6, "disagree": 0}}, "rev-vdW-DF2 against r²SCAN+rVV10": {"on_each_member's_sign": {"agree": 4, "disagree": 0}, "on_each_pair's_order": {"agree": 6, "disagree": 0}, "mean_difference": -0.527, "mean_absolute_difference_as_percent_of_the_mean_size": 11.9, "mean_absolute_difference_in_changes_between_members_as_percent_of_their_mean_size": 12.5}, "RPBE against r²SCAN+rVV10": {"on_each_member's_sign": {"agree": 4, "disagree": 0}, "on_each_pair's_order": {"agree": 6, "disagree": 0}, "mean_difference": -0.106, "mean_absolute_difference_as_percent_of_the_mean_size": 7.7, "mean_absolute_difference_in_changes_between_members_as_percent_of_their_mean_size": 28.4}}}, {"quantity": "barrier for hopping, in the easiest direction, in eV", "methods_and_checks": ["Plane-wave PAW in the DFT code. Sites and paths were searched on a learned potential that was corrected to each member's first method, and were converged in every semilocal one, while any hybrid's values are single points. A barrier for hopping is the highest saddle on the lowest route that was found from the adatom's lowest site to a copy of it, less that site's energy. On flat faces, mostly of metals, r²SCAN+rVV10's barriers have a median error of 26% against 87 measurements, which misses our mark of 20%. Only 9 of them weren't on metals."], "members": [{"member": "TiN(111), with a full layer of NH in the places of the next N", "note": "Its own record lists a doubt. Its lowest site has opened a bond of the surface's caps.", "RPBE": 1.42}, {"member": "TiN(111), with a full layer of O in the places of the next N", "r²SCAN+rVV10": 1.15, "rev-vdW-DF2": 1.376, "RPBE": 1.261}, {"member": "bare TiN(111), ending in Ti", "note": "Its own record lists a doubt.", "rev-vdW-DF2": 0.098, "r²SCAN+rVV10": 0.097, "RPBE": 0.1}], "agreement": {"margin": 0.02, "all methods": {"on_each_member's_sign": {"agree": 2, "disagree": 0}, "on_each_pair's_order": {"agree": 1, "disagree": 0}}, "r²SCAN+rVV10 against RPBE": {"on_each_member's_sign": {"agree": 2, "disagree": 0}, "on_each_pair's_order": {"agree": 1, "disagree": 0}, "mean_difference": -0.057, "mean_absolute_difference_as_percent_of_the_mean_size": 8.4, "mean_absolute_difference_in_changes_between_members_as_percent_of_their_mean_size": 9.3}, "rev-vdW-DF2 against RPBE": {"on_each_member's_sign": {"agree": 2, "disagree": 0}, "on_each_pair's_order": {"agree": 1, "disagree": 0}, "mean_difference": 0.0565, "mean_absolute_difference_as_percent_of_the_mean_size": 8.6, "mean_absolute_difference_in_changes_between_members_as_percent_of_their_mean_size": 10.1}}}]}